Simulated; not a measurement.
{"formula": "La4BiTeS2", "space_group": "Imma", "property": "electric field gradients and quadrupole couplings", "method": {"name": "r²SCAN+rVV10", "program": "dft", "known_error": "In our tests on 74 crystals, 83 quadrupole couplings of various elements lay typically 10% from the measured ones, and within 25% four times in five, though small ones can be far off."}, "notes": ["The gradients are for atoms at rest. Vzz is the tensor's principal value of largest size. A coupling is the size of eQVzz/h, for the isotope's tabulated quadrupole moment Q (Stone, IAEA, INDC(NDS)-0833, 2021, and for Bi arXiv:2503.19488). A site's number counts its element's sites in the structure's order. The gradients are calculated with harder PAW data than usual, which can change the gradients at elements other than Bi by about a tenth.", "Spin–orbit coupling is left out, which can move the gradients at and beside Bi and Te. In our tests it moved some heavy elements' by next to nothing, and Bi's in Bi₂Se₃ by over half."], "caution": "Some of these results are doubtful; see the notes after them.", "structure": {"cell": {"a": 8.736, "b": 8.817, "c": 12.419}, "sites": [["La", "8h", 0, 0.0231, 0.7395], ["La", "8i", 0.229, 0.25, 0.5116], ["Bi", "4a", 0, 0, 0], ["Te", "4c", 0.25, 0.25, 0.25], ["S", "4b", 0, 0, 0.5], ["S", "4d", 0.25, 0.25, 0.75]], "relaxed_in": "r²SCAN+rVV10", "starting_structure": "a calculated one from the Alexandria database"}, "values": {"sites": {"La1": {"Vzz_1e21_V_per_m2": -2.15, "asymmetry": 0.49, "isotope": "139La", "quadrupole_coupling_size_MHz": 10.7, "highest_NQR_line_MHz": 2.23}, "La2": {"Vzz_1e21_V_per_m2": 2.3, "asymmetry": 0.22, "isotope": "139La", "quadrupole_coupling_size_MHz": 11.4, "highest_NQR_line_MHz": 2.44}, "Bi": {"Vzz_1e21_V_per_m2": 2.85, "asymmetry": 0.73, "Vzz_axis": "at 41° to its shortest bond (to La)", "isotope": "209Bi", "quadrupole_coupling_size_MHz": 29.1, "highest_NQR_line_MHz": 4.63}, "Te": {"Vzz_1e21_V_per_m2": -4.34, "asymmetry": 0.15}, "S1": {"Vzz_1e21_V_per_m2": -0.47, "asymmetry": 0.31, "isotope": "33S", "quadrupole_coupling_size_MHz": 0.787, "highest_NQR_line_MHz": 0.4}, "S2": {"Vzz_1e21_V_per_m2": -0.48, "asymmetry": 0.26, "isotope": "33S", "quadrupole_coupling_size_MHz": 0.803, "highest_NQR_line_MHz": 0.406}}}, "ground_state": {"method": "r²SCAN+rVV10", "program": "dft", "energy_above_hull_meV_per_atom": 45, "magnetic_order": "none"}, "notes_on_the_results": {"notes": ["At Bi, a coarser mesh of k-points changes the gradient by 22%.", "By Löwdin's projections, Bi's p orbital along the axis of Vzz holds 1.27 electrons, and the two across it 1.28 each on average. These counts move charge from anions to cations, so they compare only between sites with like neighbours, and to about 0.03 electron. In our tests an imbalance of under 0.2 electron followed the gradient poorly.", "At La1, La2, Te, S1 and S2, a coarser mesh of k-points may change the gradient by up to a quarter, or by 0.04 × 10²¹ V/m² where it is small."]}, "run_times": {"this_property": ["r²SCAN+rVV10 single point with electric field gradients, 2 runs (16 atoms, 800 eV cutoff): 43 s (192 k-points) and 59 s (400 k-points) on 16 vCPUs (AMD EPYC).", "r²SCAN+rVV10 single point (16 atoms, 192 k-points): 23 s on 16 vCPUs (AMD EPYC).", "Together these used 33 vCPU-minutes."]}}